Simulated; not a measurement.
{"formula": "MgV2O5", "space_group": "Cmcm", "property": "lattice thermal conductivity", "of": {"temperature_K": 600}, "method": {"name": "the phonons' Boltzmann equation with three-phonon, four-phonon and isotope scattering but none by spins, and wave-like tunnelling between branches, on forces from r²SCAN+U", "program": "The DFT code, phono3py 4.13 and FourPhonon 1.3, with our own scripts for the force constants", "known_error": "In our test of r²SCAN near 300 K on 7 crystals with such strongly damped phonons, it was typically a factor of 1.4 from the measured value, and mostly too low. None of those was a metal or a magnet, or held hydrogen."}, "notes": ["The crystal is taken as perfectly ordered, and any mixing of its elements on one kind of site, as in a solid solution, would usually lower the conductivity, and greatly if their masses differ widely.", "The conductivity is a mean over directions, for the perfect lattice as it is at 0 K, whether or not that survives to this temperature.", "The force constants were fitted to the forces in 46 randomly displaced supercells, with Born charges found by perturbation theory with PBEsol+U, on the crystal as relaxed in that.", "The strongest bonds set the cubic forces' share, which says little of a loosely held atom.", "The carriers' medians are weighted by the heat that each mode carries, and that of the free path needn't be the product of the other two. These medians follow whichever modes still carry the heat, so more scattering can raise them.", "Branches are counted from the lowest at each wavevector.", "The phonons' mesh has 650 wavevectors, and a listed mode's share of the heat is that of all its equivalent wavevectors together. The modes nearest Γ also stand for the longer waves that the mesh misses, so their shares, and those of the lowest frequencies, depend on the mesh. The four-phonon rates are sampled at random, so the lifetime and share of a mode that is scattered mostly that way can be far off.", "Tunnelling between branches is in the conductivity, and is left out of the shares of the heat and of the medians. Tunnelling isn't calculated again for any figure in grains, with one isotope or without four-phonon scattering.", "The grains' walls are taken to scatter every phonon.", "The heat capacity and the diffusivity too are the vibrations' alone.", "Wavevectors q are in the reciprocal axes of the conventional cell.", "The remaining notes are on the crystal's structure and ground state.", "r²SCAN+U can choose the wrong magnetic order, or give one to a crystal that really has none.", "A U can give moments to a compound with one d electron that really has none, as it does the metal SrVO₃, and VO₂, whose ions really pair."], "caution": "Some of these results are doubtful; see the notes after them.", "values": {"conductivity_W_per_m_K": 3.2, "conductivity_by_axis_W_per_m_K": {"a": 3.8, "b": 2.5, "c": 3.5}, "isotopically_pure_conductivity_W_per_m_K": 3.3, "conductivity_in_100_nm_grains_W_per_m_K": 2.7, "lattice_thermal_diffusivity_mm2_per_s": 1.1, "isochoric_heat_capacity_MJ_per_m3_K": 2.97, "heat_carriers": {"median_free_path_nm": 8.0, "median_speed_km_per_s": 3.5, "median_lifetime_ps": 2.3, "percent_of_heat_capacity_that_carries_half_the_heat": 0.81}, "frequency_below_which_heat_is_carried_cm-1": {"50%": 69, "90%": 529}, "percent_of_heat_by_frequency_cm-1": {"0 to 100": 58, "100 to 200": 13, "200 to 300": 6, "300 to 400": 5, "400 to 500": 5, "500 to 600": 5, "600 to 700": 6, "over 700": 1}, "percent_of_heat_by_branch": {"1": 21, "2": 26, "3": 9, "4": 3, "5": 4, "6": 2, "7 to 48": 35}, "modes_that_carry_the_most_heat": [{"branch": 2, "at": "q = (0, 0, 1/5)", "equivalent_wavevectors": 2, "frequency_cm-1": 31, "speed_km_per_s": 5.0, "lifetime_ps": 67, "percent_of_heat": 6.7}, {"branch": 1, "at": "q = (0, 1/5, 1/5)", "equivalent_wavevectors": 4, "frequency_cm-1": 34, "speed_km_per_s": 4.4, "lifetime_ps": 24, "percent_of_heat": 3.6}, {"branch": 2, "at": "q = (1/13, 0, 0)", "equivalent_wavevectors": 2, "frequency_cm-1": 34, "speed_km_per_s": 4.8, "lifetime_ps": 29, "percent_of_heat": 3.3}, {"branch": 2, "at": "q = (1/13, 1/5, 1/5)", "equivalent_wavevectors": 8, "frequency_cm-1": 45, "speed_km_per_s": 4.5, "lifetime_ps": 9.6, "percent_of_heat": 2.7}, {"branch": 2, "at": "q = (0, 1/5, 1/5)", "equivalent_wavevectors": 4, "frequency_cm-1": 37, "speed_km_per_s": 4.0, "lifetime_ps": 21, "percent_of_heat": 2.5}, {"branch": 1, "at": "q = (1/13, 1/5, 0)", "equivalent_wavevectors": 4, "frequency_cm-1": 36, "speed_km_per_s": 3.9, "lifetime_ps": 17, "percent_of_heat": 2.0}, {"branch": 3, "at": "q = (0, 1/5, 0)", "equivalent_wavevectors": 2, "frequency_cm-1": 46, "speed_km_per_s": 6.8, "lifetime_ps": 9.2, "percent_of_heat": 2.0}, {"branch": 1, "at": "q = (0, 1/5, 0)", "equivalent_wavevectors": 2, "frequency_cm-1": 16, "speed_km_per_s": 2.3, "lifetime_ps": 73, "percent_of_heat": 1.7}], "heat_capacity_weighted_anharmonic_linewidth_percent_of_frequency": 6.2, "that_linewidth_without_four_phonon_scattering_percent": 3.9, "cubic_forces_at_classical_thermal_displacements_percent_of_harmonic": 21, "four_phonon_percent_of_heat_carrying_phonons_scattering": 28, "tunnelling_percent_of_conductivity": 20}, "structure": {"cell": {"a": 3.673, "b": 9.99, "c": 11.019}, "sites": [["Mg", "4c", 0, 0.1114, 0.25], ["V", "8f", 0, 0.1998, 0.5971], ["O", "4c", 0, 0.6982, 0.25], ["O", "8f", 0, 0.0408, 0.6273], ["O", "8f", 0, 0.2363, 0.078]], "relaxed_in": "r²SCAN+U (U = 1 eV on V)", "starting_structure": "a calculated one from the Materials Project"}, "ground_state": {"method": "r²SCAN+U", "program": "dft", "energy_above_hull_meV_per_atom": 20, "magnetic_order": "antiferromagnetic"}, "notes_on_the_results": {"notes": ["The forces are those of the antiferromagnetic state that was calculated, at 0 K. Its spins or orbitals then have less symmetry than the crystal, so the fit averages the force constants over their domains, and misses the harmonic forces by 0.8%. Heat that the spins carry is left out, and so is their scattering of phonons. That scattering would lower the lattice's part, above all where the spins are disordered. In our test at 300 K, MnF₂, MnO and MnTe, and NiO and Fe₂O₃ with a U, came out at 0.7 to 1.4 times their measured conductivities, but Cr₂O₃ at 3.4 times.", "The conductivity would be 48% higher without four-phonon scattering, and unchanged in the relaxation-time approximation.", "Our own correction for the longest sound waves, which phono3py's mesh samples poorly, gives 11% of the conductivity.", "At 600 K its phonons are strongly damped. Heat then also shifts their frequencies, which is left out, and can change the value by a third or more.", "A separate calculation of its harmonic spectrum, by frozen waves, found no imaginary mode at its own wavevectors."]}, "run_times": {"this_property": ["Drawing of randomly displaced supercells: 2 s on 4 vCPUs (AMD EPYC).", "r²SCAN+U single point, 50 runs (spin-polarised): from 20 s (96 atoms, 2 k-points) to 2.5 min (160 atoms, 6 k-points) on 16 vCPUs, summing to 47 min.", "PBEsol+U single point, 2 runs (32 atoms, 24 k-points, spin-polarised): 15 to 18 s each on 4 vCPUs (AMD EPYC).", "PBEsol+U single point (32 atoms, 96 k-points, spin-polarised): 18 s on 16 vCPUs (AMD EPYC).", "PBEsol+U search for the lowest filling of the orbitals (32 atoms, 8 k-points, spin-polarised, light settings): 9 s on 4 vCPUs (AMD EPYC).", "PBEsol+U relaxation (32 atoms, 24 k-points, spin-polarised, 5 steps): 11 s on 16 vCPUs (AMD EPYC).", "PBEsol+U single point with band energies, 3 runs (32 atoms, 96 k-points, spin-polarised): from 20 s (bands at 25 k-points) to 43 s (bands at 77 k-points) on 16 vCPUs (AMD EPYC), summing to 89 s.", "PBEsol+U DFPT permittivity and Born charges with their ground state (32 atoms, 40 k-points, 48-point k-mesh for the field's response in a reduced basis, spin-polarised): 6.4 min on 16 vCPUs (AMD EPYC).", "phono3py and FourPhonon, phonon Boltzmann transport with three-phonon scattering and randomly sampled four-phonon processes, after a fit of force constants to given forces (16 atoms, 650 three-phonon q-points): 9.3 min on 16 vCPUs (Intel Xeon).", "Together these used 17 vCPU-hours."]}}